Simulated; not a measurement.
{"formula": "K3PdH5", "space_group": "P4/mbm", "property": "Seebeck coefficient against doping and temperature", "of": {"carriers": "holes"}, "method": {"name": "Boltzmann equation at a constant relaxation time, on r²SCAN's bands with spin–orbit coupling", "program": "The DFT code and BoltzTraP2 26.3.1", "known_error": "In our only tests with gaps over 1 eV in r²SCAN, on three oxides and TiCoSb, whose gaps reach 2.2 eV, it fell short of all 14 measured coefficients, typically by a third."}, "notes": ["BoltzTraP2 interpolated the bands from 43 k-points that symmetry leaves distinct, and misses further points near the edges by about 3 meV.", "Each mass is that of one parabolic band with as many holes and the same conductivity or Seebeck coefficient.", "The values without an axis are for grains of all orientations side by side.", "While one sign of carrier conducts, the coefficient depends on how the relaxation time changes with energy, and not on its length. The second set of values has scattering in proportion to the density of states, which in doped crystals missed measurements by more, nearly always falling short, and sometimes had the wrong sign.", "The highest power factor is sought among the dopings of 10¹⁷ to 10²¹ per cm³ that give the coefficient the carriers' own sign, and leave the Fermi level within 0.5 eV of the gap.", "Doping only moves the Fermi level in the static crystal's bands, which is crude at 10²¹ per cm³. Phonon drag and polarons are left out, and whether the crystal can be so doped or so heated isn't calculated.", "The remaining notes are on the crystal's structure and ground state.", "The gap in r²SCAN is typically 20 to 30% too narrow, by our tests."], "values": {"net_doping_per_cm3": [1e+18, 1e+19, 1e+20, 1e+21], "seebeck_coefficient_microvolt_per_K": {"300 K": [564, 367, 183, 60], "600 K": [672, 474, 280, 115], "900 K": [738, 540, 344, 160]}, "seebeck_coefficient_with_scattering_by_density_of_states_microvolt_per_K": {"300 K": [498, 302, 121, -10], "600 K": [598, 400, 206, 33], "900 K": [666, 468, 272, 86]}, "seebeck_coefficient_by_axis_microvolt_per_K": {"a": {"300 K": [563, 366, 181, 53], "600 K": [666, 468, 274, 106], "900 K": [731, 533, 336, 152]}, "c": {"300 K": [567, 370, 186, 72], "600 K": [684, 486, 293, 131], "900 K": [752, 554, 358, 175]}}, "conductivity_over_relaxation_time_1e18_per_ohm_m_s": {"300 K": [0.014, 0.14, 1.3, 8.0], "600 K": [0.0088, 0.088, 0.83, 5.7], "900 K": [0.0052, 0.052, 0.5, 3.9]}, "conductivity_over_relaxation_time_by_axis_1e18_per_ohm_m_s": {"a": {"300 K": [0.014, 0.14, 1.3, 8.1], "600 K": [0.009, 0.09, 0.85, 5.6], "900 K": [0.0052, 0.052, 0.5, 3.8]}, "c": {"300 K": [0.012, 0.12, 1.2, 7.8], "600 K": [0.0084, 0.084, 0.8, 5.9], "900 K": [0.0053, 0.053, 0.52, 4.2]}}, "fermi_level_below_the_valence_band_top_eV": {"300 K": [-0.11, -0.05, 0.03, 0.15], "600 K": [-0.29, -0.17, -0.04, 0.11], "900 K": [-0.51, -0.33, -0.15, 0.05]}, "conductivity_mass_in_electron_masses": {"300 K": [2.0, 2.1, 2.2, 3.5], "600 K": [3.2, 3.2, 3.4, 4.9], "900 K": [5.4, 5.4, 5.6, 7.2]}, "seebeck_mass_in_electron_masses": {"300 K": [1.7, 1.7, 1.8, 2.0], "600 K": [2.0, 2.0, 2.0, 2.1], "900 K": [2.2, 2.2, 2.2, 2.2]}, "highest_power_factor_over_relaxation_time_1e10_W_per_m_K2_s": {"300 K": 4.4, "600 K": 8.8, "900 K": 10}, "doping_at_that_power_factor_per_cm3": {"300 K": 2e+20, "600 K": 4e+20, "900 K": 7e+20}, "seebeck_coefficient_at_that_power_factor_microvolt_per_K": {"300 K": 146, "600 K": 172, "900 K": 186}, "gap_of_these_bands_eV": 3.32}, "structure": {"cell": {"a": 7.347, "c": 5.788}, "sites": [["K", "2a", 0, 0, 0], ["K", "4h", 0.1833, 0.6833, 0.5], ["Pd", "2d", 0, 0.5, 0], ["H", "2b", 0, 0, 0.5], ["H", "8k", 0.3869, 0.8869, 0.1987]], "relaxed_in": "r²SCAN", "starting_structure": "a measured one, of the deuterated compound, from the Crystallography Open Database"}, "ground_state": {"method": "r²SCAN", "program": "dft", "energy_above_hull_meV_per_atom": 0, "magnetic_order": "none"}, "notes_on_the_results": {"notes": ["The bands have a gap of 3.32 eV, against a gap of 3.33 eV without spin–orbit coupling.", "Within 0.3 eV of their top, the valence bands have maxima at Z (one valley) and at R (one valley, 0.21 eV lower). Valleys with a barrier of under 15 meV between them count as one."]}, "run_times": {"this_property": ["r²SCAN+SOC single point with band energies, 2 runs (18 atoms, 36 k-points): 13 s (bands at 43 k-points) and 14 s (bands at 24 k-points) on 16 vCPUs (AMD EPYC).", "BoltzTraP2, band interpolation and Boltzmann transport (18 atoms, 12 bands, 43 irreducible k-points): 5 s on 4 vCPUs (AMD EPYC).", "BoltzTraP2, band interpolation and search for valleys (18 atoms, 12 bands, 43 irreducible k-points): 2 s on 4 vCPUs (AMD EPYC).", "Together these used 7.7 vCPU-minutes."]}}